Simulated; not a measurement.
{"formula": "Sb2AsS2", "space_group": "C2/m", "property": "band gap's change with temperature", "method": {"name": "the non-adiabatic theory of Allen, Heine and Cardona, with r²SCAN's electrons and harmonic phonons from displaced atoms in a supercell", "program": "VASP 6.6.1, with our DFT code for the Born charges and the electronic permittivity; UPET 0.3.1 for the learned potentials; phonopy 4.13.0 to test the phonons; and our own scripts for the force constants, the longest polar waves and Fröhlich's estimate", "known_error": "In our tests on tetrahedral group IV, III–V and II–VI semiconductors, 12 slopes near 300 K were typically 12% off measurement, mostly too gentle, and 15 zero-point shifts 40% off (most against the values in Miglio et al., arXiv:2011.12765), mostly too large in size, but other crystals may err far more: in LiH the method missed nearly all of the gap's measured fall from 0 to 300 K."}, "notes": ["Each shift, and each change of the cell, is from the static crystal, whose atoms are at rest. A band edge's shift is positive upward in energy. The edges' wave vectors are the ground state's, and a real or warm crystal may order its valleys otherwise. Excitons, spin–orbit coupling and the phonons' anharmonicity are left out.", "The phonons were calculated in one supercell, of 60 atoms and with one wave vector for its electrons, and interpolated to a mesh of 20×20×8, with a correction for longer polar waves.", "With Sb, spin–orbit coupling can change an edge and its shift.", "The vibrations are calculated without rVV10, in the cell that was relaxed with it.", "In our tests on layered HfS₂ and MoSe₂, the gap's fall from 0 to 300 K at a fixed lattice was a fifth and a half of the measured one (PMC9502516 and PMC8978178), and the expansion made both misses larger.", "Fröhlich's binding, αħω, is what the field of the polar phonons alone would give a carrier at its band edge, and is only for comparison. Its mass is the square of the mean of √m over directions and over the edge's bands, a polar phonon's energy from the edge.", "A band edge's k is in the reciprocal vectors of the cell that is given."], "caution": "Some of these results are doubtful; see the notes after them.", "structure": {"cell": {"a": 10.886, "b": 3.95, "c": 12.747, "beta": 116.44}, "sites": [["Sb", "4i", 0.0499, 0, 0.3301], ["Sb", "4i", 0.1909, 0, 0.1011], ["As", "4i", 0.3949, 0, 0.5117], ["S", "4i", 0.2037, 0, 0.7369], ["S", "4i", 0.3996, 0, 0.0747]], "relaxed_in": "r²SCAN+rVV10", "starting_structure": "a measured one from the Crystallography Open Database"}, "values": {"slope_at_300_K_meV_per_K": null, "zero_point_shift_meV": null, "shift_at_300_K_meV": null, "change_from_0_to_300_K_meV": null, "band_gap_at_300_K_in_r²SCAN+rVV10_eV": null, "by_vibrations_at_a_fixed_lattice": {"slope_at_300_K_meV_per_K": -0.33, "zero_point_shift_meV": -54, "shift_at_300_K_meV": -127}, "valence_edge_at_a_fixed_lattice": {"at": "the zone-boundary point k = (1, 0, −1)", "slope_at_300_K_meV_per_K": 0.05, "zero_point_shift_meV": 17, "shift_at_300_K_meV": 26}, "conduction_edge_at_a_fixed_lattice": {"at": "the zone-boundary point k = (1, 0, −0.5)", "slope_at_300_K_meV_per_K": -0.27, "zero_point_shift_meV": -37, "shift_at_300_K_meV": -101}, "frohlich_coupling": {"hole": 0.95, "electron": 0.84}, "frohlich_binding_meV": {"hole": 16, "electron": 14}, "frohlich_mass_m_e": {"hole": 0.39, "electron": 0.3}, "mean_electronic_permittivity": 14.7, "mean_static_permittivity": 81.9, "mean_polar_phonon_meV": 16, "mean_phonon_meV": 20, "rms_displacement_along_one_axis_pm": {"S": {"0 K": 5.5, "300 K": 11.2}, "As": {"0 K": 4.4, "300 K": 10.7}, "Sb": {"0 K": 4.4, "300 K": 12.8}}}, "ground_state": {"method": "r²SCAN+rVV10", "program": "our DFT code", "energy_above_hull_meV_per_atom": 0, "band_gap_eV": 0.35, "band_gap_with_spin_orbit_eV": 0.32, "magnetic_order": "none"}, "notes_on_the_results": {"notes": ["The crystal distorts, or has imaginary modes at rest or under a slight strain, in the learned potential PET-OMAD, which relaxes the structure in place of DFT.", "The thermal expansion is left out, since in the learned potential PET-MAD, which relaxes the structure in place of DFT, the crystal's phonons, averaged over its pulls and pushes, have an imaginary mode of 26i cm⁻¹.", "It may be unstable, or turn so under a slight strain, but a potential can also invent such a mode.", "Without the expansion there are no totals, and the values at a fixed lattice aren't those of a real crystal.", "Halving that mesh moves the shifts at 0 and 300 K by 14 and 3 meV, and the slope by 0.05 meV/K.", "The gap is narrower than any on which the supercell's one wave vector has been tested, so that may screen the vibrations wrongly.", "A few long sound waves come out imaginary or next to zero from the interpolation, and the imaginary ones are left out.", "In VASP's runs for the vibrations, the gap between the wave vectors of the ground state's edges is 0.35 eV before any shift.", "The learned potential has no dispersion forces, which layers, chains and molecules need, and that may be why its expansion fails.", "The modes that slide and bend the layers are therefore rough, and so is the slope, which they feed.", "The remaining notes are on the crystal's structure and ground state.", "In r²SCAN+rVV10, a gap as narrow as this crystal's is often half the real one, or less."]}, "run_times": {"this_property": ["Our DFT code, r²SCAN single point (10 atoms, 180 k-points): 14 s on 4 vCPUs (AMD EPYC).", "Our DFT code, r²SCAN DFPT permittivity and Born charges with their ground state (10 atoms, 180 k-points, 288-point k-mesh for the field's response in a reduced basis): 6.2 min on 16 vCPUs (Intel Xeon).", "The learned potential PET-OMAD, relaxation, and quasi-harmonic phonons in supercells (10-atom unit cell): 99 s on 4 vCPUs (AMD EPYC).", "The learned potential PET-MAD, relaxation, and quasi-harmonic phonons in supercells (10-atom unit cell): 2.1 min on 4 vCPUs (AMD EPYC)."]}}